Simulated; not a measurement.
{"formula": "Pr2Zn6Ge3", "space_group": "P-62m", "property": "surface energy and work function", "of": {"face": "(1 1 -2 1)", "terminations": ["half a plane of Zn, with 4 Zn at 1.19 Å beneath it as cut", "half a plane of Zn, with Ge at 0.33 Å beneath it as cut"]}, "method": {"name": "r²SCAN on a slab", "program": "our DFT code", "known_error": "In our r²SCAN tests, work functions were 0.2 eV too low on average and up to 0.7 (37 faces of 16 crystals), and five elements' mean surface energies within 21% of measurement; compounds' are untested."}, "notes": ["The surface stress is rough: in our test on one face of a metal, it went from 0.8 to 1.9 N/m with the mesh and the thickness.", "The cut leaves half of one plane on each side, and a face that ends in a whole plane can have very different values.", "The cut breaks 12.2 Pr–Zn (3.24 to 3.41 Å), 9.5 Zn–Zn (2.48 to 2.82 Å), 8.1 Pr–Ge (3.15 Å) and 8.1 Zn–Ge (2.51 to 2.61 Å) bonds per nm², for the two new faces together.", "The slab's two sides differ, so its energy and stress are their means, and any pair of numbers is in the order of the terminations.", "The slab is bare and stoichiometric. A learned potential (PET-OMat) chose its cut and starting positions, from which r²SCAN relaxed it, with its middle held. A reconstruction may have been missed, and no other thickness was tried.", "The remaining notes are on the crystal's structure and ground state.", "Pr is calculated as trivalent, with its 4f electrons held in the core, so their moment and levels are left out. Its PAW file is pslibrary's, regenerated with an added f projector that was set by agreement with VASP."], "values": {"mean_surface_energy_J_per_m2": 1.07, "work_function_eV": [4.0, 4.41], "mean_tensile_surface_stress_averaged_over_directions_N_per_m": 1.2, "outer_atoms_move_out_from_slab_middle_A": [{"Zn": 0.19}, {"Zn": -0.53}]}, "structure": {"cell": {"a": 7.621, "c": 4.105}, "sites": [["Pr", "2c", "1/3", "2/3", 0], ["Zn", "3f", 0.1878, 0, 0], ["Zn", "3g", 0.7102, 0, 0.5], ["Ge", "3g", 0.3784, 0, 0.5]], "relaxed_in": "r²SCAN", "starting_structure": "a measured one from the Crystallography Open Database", "slab": {"atoms": 88, "thickness_A": 11.2, "surface_cell": {"a": 8.66, "b": 17.31, "gamma": 80.6}}}, "ground_state": {"method": "r²SCAN", "program": "our DFT code", "energy_above_hull_meV_per_atom": 0, "magnetic_order_without_4f_moments": "none"}, "notes_on_the_results": {"notes": ["Another cut of this face gives 0.99 J/m², as the mean of its two sides."]}, "run_times": {"this_property": ["The learned potential PET-OMat, first guess at the structure, which DFT may not use (11 atoms): 10 s on 4 vCPUs (AMD EPYC).", "The learned potential PET-OMat, screening and relaxations of candidate slabs, 3 runs (at most 112 atoms): from 33 s (1 face) to 4.7 min (11 faces) on 16 vCPUs (AMD EPYC), summing to 6.3 min.", "Our DFT code, r²SCAN relaxation in a fixed cell, 4 runs (cell with vacuum): from 43 s (33 atoms, 25 k-points, 5 steps) to 6.2 min (88 atoms, 15 k-points, 8 steps) on 16 vCPUs, summing to 9.7 min.", "Our DFT code, r²SCAN single point, 7 runs: from 42 s (33 atoms, 64 k-points, cell with vacuum) to 15 min (88 atoms, 28 k-points, cell with vacuum) on 16 vCPUs (Intel Xeon), summing to 24 min.", "Our DFT code, r²SCAN single point (11 atoms, 1,024 k-points): 59 s on 4 vCPUs (Intel Xeon).", "Together these used 11 vCPU-hours.", "These runs were for 4 cuts of its faces together."]}}